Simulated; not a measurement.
{"formula": "K4AuI3", "space_group": "Cmmm", "property": "spin–orbit splittings at the band edges", "method": {"name": "r²SCAN with spin–orbit coupling", "program": "dft", "known_error": "In our tests on 11 semiconductors with no atom heavier than tellurium, r²SCAN's split-off energies were typically 5% under the measured ones (in Carrier and Wei, arXiv:cond-mat/0403409), while its gaps are usually too narrow, and its spin splittings have had only one test against measurement (Sakano et al., arXiv:1205.3005)."}, "notes": ["The bands, and so the gap, were made self-consistent with spin–orbit coupling, with no atom moved.", "The crystal has an inversion, which with time reversal keeps every level twofold, so no band's spins are split.", "Coordinates of k are in the reciprocal axes of the conventional cell.", "The remaining notes are on the crystal's structure and ground state.", "In our tests on compounds of Rh, Ir, Pd, Pt or Au with oxygen or a halogen, the gap in r²SCAN+rVV10 was typically 30 to 50% narrower than HSE06's, which may itself be too wide."], "structure": {"cell": {"a": 9.771, "b": 13.82, "c": 4.888}, "sites": [["K", "4g", 0.2586, 0, 0], ["K", "4j", 0, 0.2546, 0.5], ["Au", "2c", 0.5, 0, 0.5], ["I", "2d", 0, 0, 0.5], ["I", "4e", 0.25, 0.25, 0]], "relaxed_in": "r²SCAN+rVV10", "starting_structure": "a calculated one from the Alexandria database"}, "values": {"r²SCAN_gap_without_the_coupling_eV": 3.52, "r²SCAN_gap_with_the_coupling_eV": 3.43, "valence_top_at": "zone-boundary point k = (0, 0, 0.5)", "conduction_bottom_at": "zone-boundary point k = (0, 0, 0.5)", "valence_spin_splitting_meV": 0, "valence_spin_splitting_coefficient_α_eV_Å": 0, "conduction_spin_splitting_meV": 0, "conduction_spin_splitting_coefficient_α_eV_Å": 0}, "ground_state": {"method": "r²SCAN+rVV10", "program": "dft", "energy_above_hull_meV_per_atom": 41, "magnetic_order": "none"}, "notes_on_the_results": {"notes": ["Without the coupling, neither edge is a threefold level that lies clear of the other bands, so no split-off energy is given."]}, "run_times": {"this_property": ["r²SCAN single point, 2 runs (8 atoms): 13 s (32 k-points) and 21 s (120 k-points) on 4 vCPUs (Intel Xeon).", "r²SCAN single point with band energies, 2 runs (8 atoms, 32 k-points): 19 s (bands at 20 k-points) and 26 s (bands at 46 k-points) on 4 vCPUs (Intel Xeon).", "r²SCAN+SOC single point with band energies (8 atoms, 32 k-points, with a search for the band edges over many further k-points): 7 s on 16 vCPUs (AMD EPYC).", "Together these used 7.1 vCPU-minutes."]}}